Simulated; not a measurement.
{"subject": "Diffusion of In in place of Ni, with one Ni vacancy, along the (011) twin boundary of NiSi (MnP type)", "series": ["Vacancies, alone or with a guest, diffusing along the (011) twin boundary of NiSi (MnP type), in which the moving element changes", "Diffusion of In in place of Ni, with one Ni vacancy, along grain boundaries of NiSi (MnP type), in which the boundary changes"], "method": "Plane-wave PAW r²SCAN, at a cutoff of 480 eV, with no spin–orbit coupling, zero-point energy, tunnelling or entropy. The periodic cell has 160 sites and one defect, 8.3 Å from its images. Its size is fixed, as are the atoms at its second boundary, 14.4 Å away. The perfect crystal's cell has 96 sites, and meshes that are about as dense. A learned potential proposed the defect's forms and the hops between them, some of several atoms at once, within about 4.5 Å of the boundary. An optimiser of ours then relaxed on r²SCAN's forces the forms that might be lowest, and the forms and saddles of the lowest routes, aiming at 0.03 eV/Å, on 6 k-points and with a Gaussian smearing of 0.25 eV. Those runs had no spin. It passed by those of the host's hops that the potential, corrected by the case's DFT results, put about 0.3 eV or more under their route's top. For some lesser hop it found only a path that stays under the route's top, and no saddle. Hops in which atoms pass from site to site in a ring round the cell, or that take an antisite about half its width from the rest of the defect, were left out. Each relaxed hop was traced from end to end, in steps that move no atom by more than about 1 Å, so a short one may have no points but its ends and its top. No frequencies were calculated. Each energy is a single point on 31 k-points, with a search for lower electronic states, extrapolated from a smearing of 0.15 eV. There the program solves a few k-points and interpolates to the rest, and the search's trials take a coarser mesh. The other methods are such single points on r²SCAN's deciding structures, on 31 k-points, scaled to their own volume of NiSi: PBEsol (360 eV, lengths × 0.9978) and RPBE (360 eV, lengths × 1.0162). Lengths, charges and moments are r²SCAN's. A route is a chain of hops that carries In on without end, at least partly along the named direction, and its migration barrier is its highest point over that defect's lowest form. A guest and its vacancy or extra atom travel together, within about half the cell's width, so routes on which they part are left out. Of the host's atoms only Ni was sent from site to site, so forms and routes with antisites weren't sought, though any that turned up count. They could raise or lower the barrier. Each migration barrier counts from the lowest state in its own cell, so where the boundary binds the mover it can have a higher one than the crystal and still carry more.", "known_errors": "In random cases without a gap, a second search, twice as hard and on another potential, changed the easiest direction's value by 0.03 eV on average (2% of the mean value), and by over 0.1 eV in 4 of 32, and the other direction's by 0.02 eV on average (1% of the mean value), and by over 0.1 eV in 3 of 32. In tests, mostly of metals' grain boundaries, a new search in a cell of about twice the area changed the easiest direction's value by 0.15 eV on average (8% of the mean value), and by over 0.1 eV in 7 of 12, and the other direction's by 0.13 eV on average (6% of the mean value), and by over 0.1 eV in 3 of 11. One ordered boundary or interface at 0 K isn't a real one, which is more disordered and has many routes. ", "lab_check": "Too few measurements could be compared to pass or fail our migration barriers in conducting compounds. The mean error of r²SCAN was 1.56 eV for 3 loosely measured activation energies of guests in films of TiN (205% of their size, with all of ours too high). Such measurements disagree widely, and a film may have open gaps between its grains.", "clean_boundary": {"method": "r²SCAN", "crystal": "MnP type", "disorientation_deg": 62.13, "energy_J_m2": 0.279, "excess_volume_A": 0.04, "work_of_separation_J_m2": 3.16, "roomiest_hole_radius_A": 1.95, "roomiest_hole_radius_in_the_bulk_A": 1.93, "repeat_in_coincidence_cells": 1, "found_by": "A search of 854 trials on interatomic potentials, ranked by the learned PET-MAD, varied the grains' slide, the boundary's number of atoms and its repeat, at the crystal's composition. r²SCAN relaxed the lowest candidates, and this is the lowest of those that ended soundly, or the simplest that ties with it."}, "doubts": ["Some of these results are doubtful; see the notes after them."], "in_the_perfect_crystal": [{"defect": "In in place of Ni, with one Ni vacancy", "searched": {"PET-MAD": {"starts": 44, "forms": 42, "paths": 223}, "r²SCAN": {"forms": 18, "paths": 14, "further_tops_looked_at": 21}}, "forms": [{"form": "A", "In": {"neighbours_A": {"Ni": [2.46, 2.47, 2.76, 2.8, 2.95], "Si": [2.65, 2.79, 2.8, 2.84, 2.94, 2.95]}, "next_atom_beyond_those_A": 3.17, "Voronoi_volume_A3": 15.8, "from_the_nearest_Ni_site_A": 1.66, "Bader_charge_e": 0.63}, "antisites": ["In on Si, 2.3 Å from the empty site", "Si on Ni, 4.2 Å from the empty site"], "element_of_the_empty_site": "Ni", "emptiest_Ni_site_before_it_was_emptied": {"neighbours_A": {"Si": [2.26, 2.31, 2.31, 2.36, 2.39, 2.39], "Ni": [2.64, 2.64, 2.69, 2.69]}, "next_atom_beyond_those_A": 3.34, "Voronoi_volume_A3": 11.5}, "nearest_atom_to_that_site_now_A": 0.03, "In_to_that_A": 2.81, "host_atoms_well_off_their_sites": 1, "over_the_lowest_form_eV": {"r²SCAN": 0.0}}, {"form": "B", "In": {"neighbours_A": {"Ni": [2.44, 2.46, 2.48, 2.73], "Si": [2.85, 2.87, 2.94, 2.98, 2.99, 3.01]}, "next_atom_beyond_those_A": 3.31, "Voronoi_volume_A3": 16.6, "from_the_nearest_Ni_site_A": 1.71, "Bader_charge_e": 0.6}, "antisites": ["In on Si, 2.3 Å from the empty site", "Si on Ni, 4.2 Å from the empty site"], "element_of_the_empty_site": "Ni", "emptiest_Ni_site_before_it_was_emptied": {"neighbours_A": {"Si": [2.26, 2.31, 2.31, 2.36, 2.39, 2.39], "Ni": [2.64, 2.64, 2.69, 2.69]}, "next_atom_beyond_those_A": 3.34, "Voronoi_volume_A3": 11.5}, "nearest_atom_to_that_site_now_A": 0.11, "In_to_that_A": 2.75, "host_atoms_well_off_their_sites": 1, "over_the_lowest_form_eV": {"r²SCAN": 0.07}}, {"form": "C", "In": {"neighbours_A": {"Si": [2.52, 2.55, 2.55, 2.66, 2.66, 2.72], "Ni": [2.71, 2.73, 2.73]}, "next_atom_beyond_those_A": 3.37, "Voronoi_volume_A3": 15.6, "from_the_nearest_Ni_site_A": 0.13, "Bader_charge_e": 0.3}, "emptiest_Ni_site_before_it_was_emptied": {"neighbours_A": {"Si": [2.26, 2.31, 2.31, 2.36, 2.39, 2.39], "Ni": [2.64, 2.64, 2.69, 2.69]}, "next_atom_beyond_those_A": 3.34, "Voronoi_volume_A3": 11.5}, "nearest_atom_to_that_site_now_A": 2.11, "In_to_that_A": 2.52, "over_the_lowest_form_eV": {"r²SCAN": 0.67}}, {"form": "D", "In": {"neighbours_A": {"Ni": [2.6, 2.78, 2.84, 2.87, 3.09], "Si": [2.74, 2.76, 2.78, 2.84, 2.91, 3.07, 3.17, 3.29]}, "next_atom_beyond_those_A": 3.62, "Voronoi_volume_A3": 17.4, "from_the_nearest_Ni_site_A": 1.78, "Bader_charge_e": 0.61}, "antisites": ["Si on Ni, 2.7 Å from the empty site"], "atoms_between_sites": ["In", "Ni"], "element_of_the_empty_site": "Ni", "emptiest_Ni_site_before_it_was_emptied": {"neighbours_A": {"Si": [2.26, 2.31, 2.31, 2.36, 2.39, 2.39], "Ni": [2.64, 2.64, 2.69, 2.69]}, "next_atom_beyond_those_A": 3.34, "Voronoi_volume_A3": 11.5}, "nearest_atom_to_that_site_now_A": 1.89, "In_to_that_A": 1.89, "host_atoms_well_off_their_sites": 2, "over_the_lowest_form_eV": {"r²SCAN": 1.15}}, {"form": "E", "In": {"neighbours_A": {"Ni": [2.44, 2.48, 2.49, 2.59], "Si": [2.79, 2.8, 2.96, 3.02, 3.03]}, "next_atom_beyond_those_A": 3.11, "Voronoi_volume_A3": 16.3, "from_the_nearest_Ni_site_A": 1.23, "Bader_charge_e": 0.63}, "antisites": ["Si on Ni, 3.3 Å from the empty site"], "atoms_between_sites": ["In", "Ni"], "element_of_the_empty_site": "Ni", "emptiest_Ni_site_before_it_was_emptied": {"neighbours_A": {"Si": [2.26, 2.31, 2.31, 2.36, 2.39, 2.39], "Ni": [2.64, 2.64, 2.69, 2.69]}, "next_atom_beyond_those_A": 3.34, "Voronoi_volume_A3": 11.5}, "nearest_atom_to_that_site_now_A": 2.06, "In_to_that_A": 3.07, "host_atoms_well_off_their_sites": 2, "over_the_lowest_form_eV": {"r²SCAN": 1.52}}, {"form": "F", "In": {"neighbours_A": {"Ni": [2.58, 2.59, 2.59, 2.97], "Si": [2.6, 2.6, 2.71, 2.71, 2.76, 2.93]}, "next_atom_beyond_those_A": 3.32, "Voronoi_volume_A3": 15.5, "from_the_nearest_Ni_site_A": 0.43, "Bader_charge_e": 0.53}, "emptiest_Ni_site_before_it_was_emptied": {"neighbours_A": {"Si": [2.26, 2.31, 2.31, 2.36, 2.39, 2.39], "Ni": [2.64, 2.64, 2.69, 2.69]}, "next_atom_beyond_those_A": 3.34, "Voronoi_volume_A3": 11.5}, "nearest_atom_to_that_site_now_A": 1.94, "In_to_that_A": 3.79, "host_atoms_well_off_their_sites": 2, "over_the_lowest_form_eV": {"r²SCAN": 2.03}}], "main_hops": [{"hop": 1, "between_forms": ["D", "C"], "atoms_that_move_A": [["Si", 2.27], ["Ni", 1.91], ["In", 1.7]], "In_at_the_top": {"neighbours_A": {"Si": [2.52, 2.56, 2.62, 2.64, 2.71, 2.72], "Ni": [2.69, 2.71, 2.82]}, "next_atom_beyond_those_A": 3.22, "Voronoi_volume_A3": 15.8, "Bader_charge_e": 0.33}, "top_over_its_two_ends_eV": {"r²SCAN": [1.23, 1.71]}, "top_over_the_lowest_form_eV": {"r²SCAN": 2.38}}, {"hop": 2, "between_forms": ["E", "F"], "atoms_that_move_A": [["Si", 1.94]], "Si_at_the_top": {"neighbours_A": {"Ni": [2.09, 2.24, 2.32], "Si": [2.32]}, "next_atom_beyond_those_A": 2.64, "Voronoi_volume_A3": 13.9, "Bader_charge_e": 0.56}, "top_over_its_two_ends_eV": {"r²SCAN": [0.95, 0.44]}, "top_over_the_lowest_form_eV": {"r²SCAN": 2.47}}], "lowest_route_in_any_direction": {"hops_in_a_repeat": 12, "repeat_A": 3.35, "highest_hop": 2, "migration_barrier_eV": {"r²SCAN": 2.47, "PBEsol": 2.44, "RPBE": 2.26}}}], "at_the_boundary": [{"defect": "In in place of Ni, with one Ni vacancy", "searched": {"PET-MAD": {"starts": 83, "forms": 175, "paths": 755}, "r²SCAN": {"forms": 55, "paths": 28, "further_tops_looked_at": 20}}, "forms": [{"form": "A", "In": {"height_A": 0.91, "neighbours_A": {"Ni": [2.43, 2.46, 2.47]}, "next_atom_beyond_those_A": 2.72, "Voronoi_volume_A3": 17.3, "from_the_nearest_Ni_site_A": 1.77, "Bader_charge_e": 0.64}, "antisites": ["In on Si, 2.3 Å from the empty site", "Si on Ni, 4.1 Å from the empty site"], "element_of_the_empty_site": "Ni", "emptiest_Ni_site_before_it_was_emptied": {"height_A": 0.0, "neighbours_A": {"Si": [2.32, 2.32, 2.34, 2.34, 2.52, 2.52], "Ni": [2.6, 2.64, 2.64, 2.91, 2.91]}, "next_atom_beyond_those_A": 3.45, "Voronoi_volume_A3": 12.0}, "nearest_atom_to_that_site_now_A": 0.35, "In_to_that_A": 2.84, "host_atoms_well_off_their_sites": 1, "over_the_lowest_form_eV": {"r²SCAN": 0.0}}, {"form": "B", "In": {"height_A": 0.11, "neighbours_A": {"Si": [2.58, 2.61, 2.75, 2.75, 2.85, 2.86], "Ni": [2.59, 2.63, 2.73, 2.83, 3.04]}, "next_atom_beyond_those_A": 3.44, "Voronoi_volume_A3": 15.7, "from_the_nearest_Ni_site_A": 0.19, "Bader_charge_e": 0.49}, "emptiest_Ni_site_before_it_was_emptied": {"height_A": 0.0, "neighbours_A": {"Si": [2.32, 2.32, 2.34, 2.34, 2.52, 2.52], "Ni": [2.6, 2.64, 2.64, 2.91, 2.91]}, "next_atom_beyond_those_A": 3.45, "Voronoi_volume_A3": 12.0}, "nearest_atom_to_that_site_now_A": 1.61, "In_to_that_A": 3.98, "host_atoms_well_off_their_sites": 1, "over_the_lowest_form_eV": {"r²SCAN": 0.02}}, {"form": "C", "In": {"height_A": 1.91, "neighbours_A": {"Ni": [2.46, 2.5, 2.53, 2.64], "Si": [2.85, 2.86, 2.93, 3.09]}, "next_atom_beyond_those_A": 3.16, "Voronoi_volume_A3": 16.9, "from_the_nearest_Ni_site_A": 1.67, "Bader_charge_e": 0.62}, "antisites": ["In on Si, 2.2 Å from the empty site", "Si on Ni, 4.1 Å from the empty site"], "element_of_the_empty_site": "Ni", "emptiest_Ni_site_before_it_was_emptied": {"height_A": 2.69, "neighbours_A": {"Si": [2.22, 2.3, 2.33, 2.36, 2.38, 2.38], "Ni": [2.62, 2.66, 2.73]}, "next_atom_beyond_those_A": 2.91, "Voronoi_volume_A3": 11.6}, "nearest_atom_to_that_site_now_A": 0.35, "In_to_that_A": 2.86, "host_atoms_well_off_their_sites": 1, "over_the_lowest_form_eV": {"r²SCAN": 0.09}}, {"form": "D", "In": {"height_A": 0.0, "neighbours_A": {"Si": [2.58, 2.58, 2.63, 2.63, 2.75, 2.75], "Ni": [2.62, 2.62, 2.65, 2.94, 2.94]}, "next_atom_beyond_those_A": 3.4, "Voronoi_volume_A3": 14.9, "from_the_nearest_Ni_site_A": 0.03, "Bader_charge_e": 0.5}, "emptiest_Ni_site_before_it_was_emptied": {"height_A": 0.0, "neighbours_A": {"Si": [2.24, 2.24, 2.31, 2.31, 2.36, 2.36], "Ni": [2.6, 2.64, 2.64]}, "next_atom_beyond_those_A": 3.07, "Voronoi_volume_A3": 11.2}, "nearest_atom_to_that_site_now_A": 2.05, "In_to_that_A": 3.87, "over_the_lowest_form_eV": {"r²SCAN": 0.22}}, {"form": "E", "In": {"height_A": 0.99, "neighbours_A": {"Ni": [2.44, 2.51, 2.54, 2.56], "Si": [2.66, 2.72, 2.76]}, "next_atom_beyond_those_A": 3.08, "Voronoi_volume_A3": 15.8, "from_the_nearest_Ni_site_A": 2.2, "Bader_charge_e": 0.53}, "antisites": ["In on Si, 2.4 Å from the empty site", "Si on Ni, 3.9 Å from the empty site"], "element_of_the_empty_site": "Ni", "emptiest_Ni_site_before_it_was_emptied": {"height_A": 0.0, "neighbours_A": {"Si": [2.32, 2.32, 2.34, 2.34, 2.52, 2.52], "Ni": [2.6, 2.64, 2.64, 2.91, 2.91]}, "next_atom_beyond_those_A": 3.45, "Voronoi_volume_A3": 12.0}, "nearest_atom_to_that_site_now_A": 0.49, "In_to_that_A": 2.54, "host_atoms_well_off_their_sites": 1, "over_the_lowest_form_eV": {"r²SCAN": 0.58}}, {"form": "F", "In": {"height_A": 0.97, "neighbours_A": {"Ni": [2.42, 2.53, 2.59, 2.59], "Si": [2.63, 2.66, 2.8, 2.93, 3.04]}, "next_atom_beyond_those_A": 3.15, "Voronoi_volume_A3": 15.5, "from_the_nearest_Ni_site_A": 2.04, "Bader_charge_e": 0.52}, "antisites": ["In on Si, 2.4 Å from the empty site", "Si on Ni, 3.9 Å from the empty site"], "element_of_the_empty_site": "Ni", "emptiest_Ni_site_before_it_was_emptied": {"height_A": 0.0, "neighbours_A": {"Si": [2.32, 2.32, 2.34, 2.34, 2.52, 2.52], "Ni": [2.6, 2.64, 2.64, 2.91, 2.91]}, "next_atom_beyond_those_A": 3.45, "Voronoi_volume_A3": 12.0}, "nearest_atom_to_that_site_now_A": 0.27, "In_to_that_A": 2.73, "host_atoms_well_off_their_sites": 1, "over_the_lowest_form_eV": {"r²SCAN": 0.68}}, {"form": "G", "In": {"height_A": 0.0, "neighbours_A": {"Si": [2.5, 2.5, 2.53, 2.53, 2.72, 2.72], "Ni": [2.66, 2.66, 2.66, 3.16, 3.16]}, "next_atom_beyond_those_A": 3.78, "Voronoi_volume_A3": 14.5, "from_the_nearest_Ni_site_A": 0.01, "Bader_charge_e": 0.28}, "emptiest_Ni_site_before_it_was_emptied": {"height_A": 0.0, "neighbours_A": {"Si": [2.32, 2.32, 2.34, 2.34, 2.52, 2.52], "Ni": [2.6, 2.64, 2.64, 2.91, 2.91]}, "next_atom_beyond_those_A": 3.45, "Voronoi_volume_A3": 12.0}, "nearest_atom_to_that_site_now_A": 1.95, "In_to_that_A": 3.88, "over_the_lowest_form_eV": {"r²SCAN": 1.32}}, {"form": "H", "In": {"height_A": 1.1, "neighbours_A": {"Ni": [2.4, 2.5, 2.74, 2.94], "Si": [2.53, 2.76, 2.82, 2.91, 3.04]}, "next_atom_beyond_those_A": 3.11, "Voronoi_volume_A3": 16.8, "from_the_nearest_Ni_site_A": 1.87, "Bader_charge_e": 0.59}, "antisites": ["In on Si, 2.3 Å from the empty site"], "atoms_between_sites": ["Si", "Si"], "element_of_the_empty_site": "Ni", "emptiest_Ni_site_before_it_was_emptied": {"height_A": 0.0, "neighbours_A": {"Si": [2.24, 2.24, 2.31, 2.31, 2.36, 2.36], "Ni": [2.6, 2.64, 2.64]}, "next_atom_beyond_those_A": 3.07, "Voronoi_volume_A3": 11.2}, "nearest_atom_to_that_site_now_A": 1.66, "In_to_that_A": 2.83, "host_atoms_well_off_their_sites": 2, "over_the_lowest_form_eV": {"r²SCAN": 1.56}}], "main_hops": [{"hop": 1, "between_forms": ["G", "F"], "atoms_that_move_A": [["In", 2.08], ["Si", 1.85]], "In_at_the_top": {"height_A": 0.26, "neighbours_A": {"Si": [2.44, 2.56, 2.6, 2.65, 2.79, 3.05], "Ni": [2.5, 2.8]}, "next_atom_beyond_those_A": 3.18, "Voronoi_volume_A3": 16.3, "Bader_charge_e": 0.4}, "top_over_its_two_ends_eV": {"r²SCAN": [0.52, 1.16]}, "top_over_the_lowest_form_eV": {"r²SCAN": 1.84}}, {"hop": 2, "between_forms": ["H", "D"], "atoms_that_move_A": [["Si", 2.18], ["In", 1.85], ["Si", 1.27]], "In_at_the_top": {"height_A": 0.67, "neighbours_A": {"Si": [2.53, 2.54, 2.55, 2.75, 2.8], "Ni": [2.55, 2.68, 2.7, 2.75, 2.8]}, "next_atom_beyond_those_A": 3.28, "Voronoi_volume_A3": 15.5, "Bader_charge_e": 0.58}, "top_over_its_two_ends_eV": {"r²SCAN": [0.55, 1.89]}, "top_over_the_lowest_form_eV": {"r²SCAN": 2.11}}, {"hop": 3, "between_forms": ["H", "E"], "atoms_that_move_A": [["Si", 2.58], ["Si", 1.31], ["In", 0.83]], "In_at_the_top": {"height_A": 1.26, "neighbours_A": {"Ni": [2.4, 2.5, 2.51, 2.6], "Si": [2.47, 2.64, 2.88, 2.98]}, "next_atom_beyond_those_A": 3.07, "Voronoi_volume_A3": 15.9, "Bader_charge_e": 0.53}, "top_over_its_two_ends_eV": {"r²SCAN": [0.76, 1.74]}, "top_over_the_lowest_form_eV": {"r²SCAN": 2.32}}], "lowest_route_along_[100]": {"hops_in_a_repeat": 15, "repeat_A": {"[100]": 5.11, "[01-1]": 0.0}, "highest_hop": 1, "migration_barrier_eV": {"r²SCAN": 1.84, "PBEsol": 1.79, "RPBE": 1.58}}, "lowest_route_along_[01-1]": {"highest_hop": 3, "migration_barrier_eV": {"r²SCAN": 2.32, "PBEsol": 2.42, "RPBE": 2.16}}}], "result": {"in the perfect crystal": {"migration_barrier_eV": {"r²SCAN": 2.47, "PBEsol": 2.44, "RPBE": 2.26}}, "along [100]": {"migration_barrier_eV": {"r²SCAN": 1.84, "PBEsol": 1.79, "RPBE": 1.58}}, "along [01-1]": {"migration_barrier_eV": {"r²SCAN": 2.32, "PBEsol": 2.42, "RPBE": 2.16}}, "segregation_energy_eV_negative_if_bound": {"r²SCAN": -0.72, "PBEsol": -0.67, "RPBE": -0.6}, "easiest_top_over_the_lowest_state_in_the_perfect_crystal_eV": {"r²SCAN": 1.13, "PBEsol": 1.12, "RPBE": 0.98}, "easiest_direction_less_the_perfect_crystal_eV": {"r²SCAN": -0.63, "PBEsol": -0.66, "RPBE": -0.68}, "agreement": "The methods agree on the sign. In r²SCAN, PBEsol and RPBE the migration barrier is lower along the boundary. They span 0.05 eV, or 7% of the largest.", "with_the_segregation_energy_counted": {"about": "That difference plus the segregation energy is the change in the activation energy of the flux that this defect carries, while it's dilute and in equilibrium with the perfect crystal. A strongly bound one soon fills its sites, and then gains less. Another defect may carry more.", "easiest_direction_less_the_perfect_crystal_eV": {"r²SCAN": -1.35, "PBEsol": -1.33, "RPBE": -1.28}, "agreement": "The methods agree on the sign. In r²SCAN, PBEsol and RPBE that flux has a lower activation energy along the boundary. They span 0.07 eV, or 5% of the largest."}, "log10_rates": {"about": "The common logarithm of (kT/h) exp(−E/kT), per second, with that migration barrier as E. The prefactor is assumed, and entropies and correlation are left out, so it may be off by a few powers of ten. It's for a defect that is already there.", "at_100_C": {"easiest direction": {"r²SCAN": -12.0, "PBEsol": -11.3, "RPBE": -8.4, "spread": 3.6}, "perfect crystal": {"r²SCAN": -20.5, "PBEsol": -20.1, "RPBE": -17.6, "spread": 2.9}}, "at_400_C": {"easiest direction": {"r²SCAN": -0.6, "PBEsol": -0.3, "RPBE": 1.3, "spread": 1.9}, "perfect crystal": {"r²SCAN": -5.3, "PBEsol": -5.1, "RPBE": -3.8, "spread": 1.5}}}}, "structures": {"of": "In in place of Ni, with one Ni vacancy, at the boundary, relaxed in r²SCAN", "cell_A": [[5.111, 6.4961, 0.0], [-5.111, 6.4961, 0.0], [0.0, 0.0, 28.746]], "boundary_at_z_A": 14.37, "symbols": "Si Si Si Si Si Si Si Si Si Si Si Si Si Si Si Si Ni Ni Ni Ni Ni Ni Ni Ni Si Si Si Si Si Si Si Si Si Si Si Si Si Si Si Si Si Si Si Si Si Si Si Si Si Si Si Si Si Si Si Si Si Si Si Si Si Si Si Si Si Si Si Si Si Si Si Si Si Si Si Si Si Si Si Si Si Si Si Si Si Si Si Si Ni Ni Ni Ni Ni Ni Ni Ni Ni Ni Ni Ni Ni Ni Ni Ni Ni Ni Ni Ni Ni Ni Ni Ni Ni Ni Ni Ni Ni Ni Ni Ni Ni Ni Ni Ni Ni Ni Ni Ni Ni Ni Ni Ni Ni Ni Ni Ni Ni Ni Ni Ni Ni Ni Ni Ni Ni Ni Ni Ni Ni Ni Ni Ni Ni Ni Ni Ni Ni Ni In", "lowest_form_A": [[4.71, 0.76, 0.95], [0.4, 4.01, 0.95], [2.26, 5.54, 1.96], [2.85, 2.29, 1.96], [4.82, 2.29, 26.79], [0.29, 5.54, 26.79], [2.96, 0.76, 27.8], [2.15, 4.01, 27.8], [4.71, 7.26, 0.95], [0.4, 10.51, 0.95], [2.26, 12.04, 1.96], [2.85, 8.79, 1.96], [4.82, 8.79, 26.79], [0.29, 12.04, 26.79], [2.96, 7.26, 27.8], [2.15, 10.51, 27.8], [1.28, 5.98, 0.0], [3.83, 2.73, 0.0], [3.83, 5.33, 0.0], [1.28, 2.09, 0.0], [1.28, 12.48, 0.0], [3.83, 9.23, 0.0], [3.83, 11.83, 0.0], [1.28, 8.58, 0.0], [0.34, 5.6, 3.82], [4.76, 2.35, 3.82], [2.92, 3.99, 4.77], [2.18, 0.74, 4.77], [4.73, 4.06, 6.67], [0.36, 0.81, 6.67], [2.9, 5.69, 7.63], [2.18, 2.44, 7.63], [4.72, 5.75, 9.52], [0.35, 2.51, 9.52], [2.17, 4.17, 10.49], [2.91, 0.9, 10.46], [0.3, 4.17, 12.42], [4.76, 0.96, 12.33], [1.99, 5.99, 13.47], [2.87, 2.32, 13.34], [0.36, 5.66, 15.27], [3.83, 4.45, 14.02], [2.82, 0.84, 16.32], [2.25, 4.1, 16.44], [4.72, 0.78, 18.22], [0.35, 4.09, 18.23], [2.18, 2.45, 19.2], [2.9, 5.72, 19.25], [0.39, 2.39, 21.12], [4.76, 5.64, 21.13], [2.21, 0.78, 22.08], [2.92, 4.03, 22.08], [0.38, 0.72, 23.98], [4.74, 3.97, 23.97], [2.91, 2.34, 24.93], [2.21, 5.59, 24.93], [0.34, 12.09, 3.82], [4.76, 8.84, 3.82], [2.92, 10.49, 4.77], [2.18, 7.24, 4.77], [4.74, 10.55, 6.66], [0.36, 7.3, 6.68], [2.91, 12.19, 7.63], [2.19, 8.94, 7.63], [4.75, 12.24, 9.56], [0.34, 9.01, 9.51], [2.24, 10.64, 10.45], [2.92, 7.38, 10.5], [0.39, 10.7, 12.18], [4.82, 7.45, 12.39], [2.07, 12.24, 13.32], [2.86, 8.91, 13.41], [0.36, 12.21, 15.43], [4.7, 8.98, 15.32], [2.96, 7.32, 16.42], [2.21, 10.52, 16.31], [4.76, 7.3, 18.29], [0.38, 10.5, 18.29], [2.27, 8.97, 19.34], [2.93, 12.18, 19.19], [0.35, 8.91, 21.11], [4.77, 12.16, 21.11], [2.19, 7.28, 22.07], [2.94, 10.53, 22.09], [0.38, 7.22, 23.98], [4.75, 10.46, 23.98], [2.9, 8.84, 24.93], [2.22, 12.08, 24.93], [1.22, 0.96, 2.67], [3.89, 4.21, 2.67], [3.79, 0.42, 3.06], [1.32, 3.66, 3.06], [3.86, 5.94, 5.56], [1.24, 2.69, 5.56], [3.79, 2.1, 5.9], [1.31, 5.36, 5.89], [1.22, 4.39, 8.39], [3.86, 1.13, 8.39], [1.3, 0.56, 8.74], [3.77, 3.81, 8.75], [1.23, 6.1, 11.33], [3.84, 2.84, 11.25], [3.75, 5.5, 11.66], [1.32, 2.28, 11.58], [1.23, 1.12, 14.43], [1.38, 3.77, 14.37], [3.92, 5.37, 17.25], [1.2, 2.17, 17.12], [1.31, 6.01, 17.4], [3.77, 2.72, 17.52], [1.26, 0.5, 20.0], [3.86, 3.77, 20.0], [1.32, 4.34, 20.34], [3.79, 1.09, 20.31], [3.88, 2.08, 22.85], [1.24, 5.33, 22.85], [3.8, 5.92, 23.19], [1.32, 2.67, 23.19], [3.88, 0.41, 25.69], [1.24, 3.66, 25.69], [1.34, 0.96, 26.07], [3.78, 4.21, 26.07], [1.22, 7.46, 2.67], [3.89, 10.71, 2.67], [3.79, 6.91, 3.06], [1.31, 10.16, 3.06], [3.87, 12.44, 5.56], [1.23, 9.19, 5.56], [3.79, 8.6, 5.9], [1.31, 11.85, 5.9], [1.23, 10.89, 8.39], [3.86, 7.64, 8.41], [1.31, 7.06, 8.77], [3.79, 10.3, 8.74], [1.22, 12.59, 11.19], [3.87, 9.32, 11.29], [3.77, 12.01, 11.66], [1.32, 8.75, 11.58], [3.84, 6.99, 14.35], [1.26, 10.41, 14.24], [-1.4, 6.87, 14.26], [3.81, 10.83, 14.32], [3.85, 11.9, 17.07], [1.35, 8.6, 17.38], [1.31, 12.46, 17.49], [3.82, 9.24, 17.46], [1.23, 7.02, 19.97], [3.92, 10.27, 20.02], [1.34, 10.85, 20.38], [3.82, 7.59, 20.39], [3.88, 8.57, 22.86], [1.25, 11.82, 22.86], [3.81, 12.42, 23.19], [1.32, 9.17, 23.18], [3.87, 6.91, 25.68], [1.24, 10.16, 25.68], [1.34, 7.46, 26.07], [3.78, 10.71, 26.07], [5.17, 2.07, 15.28]], "top_of_the_easiest_route_A": [[4.71, 0.76, 0.95], [0.4, 4.01, 0.95], [2.26, 5.54, 1.96], [2.85, 2.29, 1.96], [4.82, 2.29, 26.79], [0.29, 5.54, 26.79], [2.96, 0.76, 27.8], [2.15, 4.01, 27.8], [4.71, 7.26, 0.95], [0.4, 10.51, 0.95], [2.26, 12.04, 1.96], [2.85, 8.79, 1.96], [4.82, 8.79, 26.79], [0.29, 12.04, 26.79], [2.96, 7.26, 27.8], [2.15, 10.51, 27.8], [1.28, 5.98, 0.0], [3.83, 2.73, 0.0], [3.83, 5.33, 0.0], [1.28, 2.09, 0.0], [1.28, 12.48, 0.0], [3.83, 9.23, 0.0], [3.83, 11.83, 0.0], [1.28, 8.58, 0.0], [0.35, 5.59, 3.82], [4.77, 2.34, 3.82], [2.93, 3.97, 4.77], [2.19, 0.72, 4.77], [4.76, 4.03, 6.67], [0.38, 0.78, 6.67], [2.92, 5.65, 7.63], [2.21, 2.41, 7.63], [4.77, 5.72, 9.51], [0.35, 2.46, 9.51], [2.18, 4.09, 10.46], [2.94, 0.87, 10.48], [0.27, 4.14, 12.4], [4.85, 0.9, 12.22], [2.26, 5.6, 13.37], [2.79, 3.04, 13.19], [0.42, 5.71, 15.37], [4.23, 4.05, 15.1], [2.77, 0.92, 16.66], [2.06, 4.2, 16.48], [4.75, 0.97, 18.25], [0.3, 4.16, 18.32], [2.21, 2.52, 19.24], [2.91, 5.74, 19.18], [0.34, 2.44, 21.11], [4.74, 5.69, 21.11], [2.18, 0.81, 22.08], [2.92, 4.06, 22.09], [0.37, 0.75, 23.98], [4.74, 3.99, 23.98], [2.9, 2.35, 24.92], [2.21, 5.6, 24.93], [0.35, 12.08, 3.82], [4.77, 8.84, 3.82], [2.93, 10.47, 4.77], [2.19, 7.22, 4.77], [4.75, 10.53, 6.66], [0.38, 7.28, 6.67], [2.93, 12.16, 7.63], [2.21, 8.9, 7.63], [4.76, 12.22, 9.53], [0.38, 8.97, 9.52], [2.24, 10.6, 10.48], [2.96, 7.32, 10.47], [0.44, 10.64, 12.32], [4.8, 7.37, 12.4], [2.24, 12.22, 13.37], [2.96, 8.97, 13.41], [0.63, 12.42, 15.38], [4.72, 8.92, 15.35], [2.75, 7.46, 16.26], [2.28, 10.65, 16.36], [4.68, 7.36, 18.26], [0.31, 10.61, 18.25], [2.18, 8.99, 19.2], [2.93, 12.25, 19.24], [0.35, 8.94, 21.1], [4.74, 12.19, 21.13], [2.18, 7.3, 22.07], [2.91, 10.56, 22.08], [0.37, 7.24, 23.98], [4.73, 10.48, 23.98], [2.89, 8.84, 24.92], [2.2, 12.09, 24.92], [1.22, 0.96, 2.67], [3.9, 4.21, 2.68], [3.8, 0.41, 3.06], [1.32, 3.66, 3.06], [3.88, 5.92, 5.56], [1.25, 2.67, 5.56], [3.8, 2.08, 5.89], [1.32, 5.33, 5.89], [1.24, 4.35, 8.39], [3.89, 1.11, 8.39], [1.34, 0.53, 8.75], [3.81, 3.77, 8.75], [1.28, 6.02, 11.27], [3.91, 2.84, 11.25], [3.81, 5.43, 11.59], [1.32, 2.19, 11.56], [1.14, 3.82, 14.42], [1.32, 1.21, 14.14], [3.87, 5.52, 16.98], [1.15, 2.27, 17.24], [1.3, 6.1, 17.5], [3.75, 2.91, 17.35], [1.23, 0.56, 20.0], [3.87, 3.82, 20.01], [1.31, 4.39, 20.37], [3.79, 1.14, 20.35], [3.87, 2.1, 22.85], [1.23, 5.36, 22.86], [3.79, 5.95, 23.19], [1.31, 2.7, 23.18], [3.87, 0.42, 25.69], [1.24, 3.66, 25.69], [1.34, 0.96, 26.08], [3.77, 4.21, 26.07], [1.22, 7.46, 2.67], [3.9, 10.71, 2.67], [3.8, 6.91, 3.06], [1.32, 10.15, 3.06], [3.88, 12.42, 5.56], [1.25, 9.17, 5.56], [3.8, 8.58, 5.89], [1.33, 11.83, 5.9], [1.26, 10.85, 8.4], [3.88, 7.6, 8.38], [1.33, 7.02, 8.75], [3.81, 10.27, 8.74], [1.26, 12.54, 11.26], [3.89, 9.26, 11.28], [3.79, 11.98, 11.62], [1.4, 8.69, 11.58], [3.89, 6.89, 14.42], [1.29, 10.35, 14.4], [1.41, 7.52, 14.2], [3.81, 10.85, 14.4], [3.89, 11.98, 17.16], [1.21, 8.78, 17.15], [1.27, 12.54, 17.55], [3.78, 9.3, 17.47], [1.23, 7.05, 19.99], [3.85, 10.29, 20.02], [1.3, 10.88, 20.33], [3.77, 7.63, 20.34], [3.86, 8.6, 22.85], [1.23, 11.86, 22.84], [3.79, 12.44, 23.2], [1.31, 9.19, 23.18], [3.87, 6.92, 25.68], [1.24, 10.16, 25.68], [1.34, 7.46, 26.08], [3.77, 10.71, 26.07], [4.07, 1.3, 14.63]]}, "notes_on_the_results": {"doubts": ["For In in place of Ni, with one Ni vacancy, at the boundary: in this narrow cell it can travel through its periodic image, by a closed row of displaced atoms or by leaving a part of itself behind, which is no lone defect's route. Such forms, and the hops whose proposed paths do so, were set aside. ", "For In in place of Ni, with one Ni vacancy, at the boundary: its lowest form has an atom on another element's site, and might come apart. Such forms weren't sought systematically, so other cells may have one that was missed.", "For In in place of Ni, with one Ni vacancy, at the boundary: its route along [100] passes a form with an atom on another element's site, and such routes weren't sought systematically.", "For In in place of Ni, with one Ni vacancy, at the boundary: its route along [01-1] passes a form with an atom on another element's site, and such routes weren't sought systematically.", "For In in place of Ni, with one Ni vacancy, in the perfect crystal: its lowest form has an atom on another element's site, and might come apart. Such forms weren't sought systematically, so other cells may have one that was missed. In r²SCAN, at the relaxations' settings, it lies 0.32 eV under the lowest relaxed form with none, from which its barriers would be that much lower.", "For In in place of Ni, with one Ni vacancy, in the perfect crystal: its route in any direction passes a form with an atom on another element's site, and such routes weren't sought systematically."]}, "run_times": ["search for forms and paths on the learned potential PET-MAD, 2 runs (159 atoms): 2,119 to 8,229 s each on 16 vCPUs (AMD EPYC, Intel Xeon).", "r²SCAN relaxations of forms, paths and saddles in the DFT code, 29 runs (159 atoms): 14 to 169 s each on one H100.", "force constants on the learned potential PET-MAD, from which DFT's optimiser starts, 25 runs (159 atoms): 44 to 388 s each on 8 vCPUs (AMD EPYC, Intel Xeon).", "search for forms and paths on the learned potential PET-MAD, 33 runs (95 to 159 atoms): 2 to 1,450 s each on 8 vCPUs (AMD EPYC, Intel Xeon).", "r²SCAN single point, with a search for lower electronic states, in the DFT code, 11 runs (159 atoms): 43 to 59 s each on one H100.", "PBEsol stresses of the perfect crystal, for its lattice, in the DFT code (8 atoms): 54 s on 16 vCPUs (AMD EPYC).", "PBEsol single point, with a search for lower electronic states, in the DFT code, 4 runs (159 atoms): 21 to 30 s each on one H100.", "RPBE stresses of the perfect crystal, for its lattice, in the DFT code (8 atoms): 49 s on 16 vCPUs (AMD EPYC).", "RPBE single point, with a search for lower electronic states, in the DFT code, 5 runs (159 to 160 atoms): 20 to 31 s each on one H100.", "r²SCAN single point, with a search for lower electronic states, in the DFT code (160 atoms): 42 s on one H200.", "PBEsol single point, with a search for lower electronic states, in the DFT code (160 atoms): 29 s on one H200.", "r²SCAN relaxations of forms, paths and saddles in the DFT code, 37 runs (95 atoms): 76 to 3,594 s each on 8 vCPUs (AMD EPYC 9755).", "r²SCAN single point, with a search for lower electronic states, in the DFT code, 9 runs (95 to 96 atoms): 413 to 972 s each on 8 vCPUs (AMD EPYC, AMD EPYC 9755).", "PBEsol single point, with a search for lower electronic states, in the DFT code, 3 runs (95 to 96 atoms): 172 to 270 s each on 8 vCPUs (AMD EPYC, AMD EPYC 9755).", "RPBE single point, with a search for lower electronic states, in the DFT code, 3 runs (95 to 96 atoms): 156 to 286 s each on 8 vCPUs (AMD EPYC, AMD EPYC 9755)."]}